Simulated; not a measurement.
{"material": "amorphous SiO₂/largely crystalline HfO₂ with an oxide layer of 50% In and 50% Li", "family": "dipole layers between amorphous silica and largely crystalline hafnia", "design": {"dopant": "Li", "codopant": "In", "share": 50}, "added_cations_1e14_per_cm2": {"In": 3.63, "Li": 3.63}, "method": "Learned potentials made this structure. NEP89 quenched the two films, and PET-MAD relaxed them, and then, with every mass set to 25 u, melted the middle of the stack at 5000 K, held it at 3200 K for 4.5 ps, cooled it to 1400 K in 9 ps and then to 100 K, and relaxed it. r²SCAN at 500 eV (PAW, Γ point, dipole correction) then relaxed it for up to 12 steps, towards 0.12 eV/Å. Atoms tagged 0 stayed where the potentials put them, and those tagged 2 moved as one body. The undoped stacks' and crystalline oxides' values were calculated beforehand in the DFT code, with the same PAW files. A threshold shift is the vacuum step of a blank, which is the same stack with a layer of HfO₂, less this stack's.", "check_against_measurements": "This method missed its check: for six elements, differences between mean shifts were 0.32 V off, where 0.25 was allowed and predicting no change gives 0.44. That supports a large change's direction, and not its size. The other quantities are unchecked. No measured shift was compared for In. No measured shift was compared for Li.", "limits": "There is no silicon channel, gate metal or fixed charge, and the layer was put at the interface by hand. The potentials have no explicit long-range electrostatics. PET-MAD's energies favour large dipoles more than r²SCAN's do, so it probably exaggerates differences between layers. The slab's free faces can set its gap. The melt's height is fixed by an assumed volume for each oxide, which the added thickness mostly repeats.", "note": "This is one small glass. Its step scatters from glass to glass by 0.6 to 1.2 V, depending on the layer, so only the mean of many is a prediction. A state's shares are as the DFT code divides it among the atoms, and another division would give other shares.", "zero_of_the_shifts": "The blank only adds HfO₂ to HfO₂, which should shift nothing, yet its vacuum step lies 0.26 ± 0.05 V from that of the stack with no layer, for an unknown cause. So the zero of these shifts is unsure by about that much, and those from the blank were mostly more negative than the measured ones.", "threshold_shift_of_all_cells_V": {"mean": -0.662, "standard_error": 0.074, "cells": 127, "mean_from_the_stack_with_no_layer": -0.394}, "r2SCAN": {"vacuum_step_hafnia_less_silica_eV": -1.248, "slab_gap_eV": 2.965, "highest_filled_state_shares": {"O": 0.95, "Si": 0.0, "Hf": 0.04, "In": 0.0, "Li": 0.01}, "lowest_empty_state_shares": {"O": 0.52, "Si": 0.02, "Hf": 0.06, "In": 0.39, "Li": 0.02}, "threshold_shift_V": -0.091, "largest_force_left_eV_per_angstrom": 0.107, "dopants": {"In": {"effective_coordination_number": 4.42, "oxygen_bond_angstrom": 2.118, "share_of_its_oxygens_on_Si": 0.33, "share_of_its_oxygens_on_Hf": 0.67}, "Li": {"effective_coordination_number": 3.1, "oxygen_bond_angstrom": 1.957, "share_of_its_oxygens_on_Si": 0.38, "share_of_its_oxygens_on_Hf": 0.69}}, "Si_O_Si_bridges": 41, "oxygens_on_one_Si": 14, "O_O_bonds": 0}, "structure_from_the_learned_potentials": {"cell_angstrom": [10.5, 10.5, 29.0], "elements": "O Si O O O O Si O O O Si O O O Si O O Si O Si O Si O O O Si O Si Si O Si Si O O O O Si O O O O O Si O O O O O Si Si Si Si O O O O O O O O Si O O Si Si Si O O Si O Si O Hf O O O Hf Hf Hf O O O Hf Hf O O O Hf Hf O O Hf O O O O Hf O O Hf Hf Hf O O O O O O Hf O Hf O O O O O Hf O Hf Hf O Hf O Hf O O O O O O Hf O Hf O O O O O Hf Hf O O O O In O Li O O O Li O O Li O O Li In In In", "tags": "1010111101100101101110101000101111011100001000010010101001000001011011002222222111221221121211111221122211222111212121212121212122112212121112111111111111111111", "positions_angstrom": [[7.868, 8.031, 12.2], [9.276, 6.598, 9.117], [2.346, 0.323, 11.36], [2.996, 5.014, 5.4], [7.433, 1.575, 11.523], [5.34, 7.548, 11.595], [0.52, 5.715, 12.885], [1.709, 1.228, 13.672], [1.563, 6.036, 7.131], [8.71, 6.186, 10.526], [1.262, 1.308, 12.148], [9.256, 2.443, 7.685], [2.486, 1.594, 9.125], [1.562, 7.915, 18.679], [8.118, 1.306, 7.574], [6.571, 9.763, 10.687], [4.416, 5.241, 12.714], [5.619, 5.34, 8.671], [4.897, 1.194, 10.484], [3.369, 0.618, 10.119], [1.872, 2.681, 16.17], [3.418, 9.474, 7.654], [4.472, 6.859, 14.692], [8.483, 7.932, 8.599], [4.351, 3.333, 17.44], [4.455, 5.193, 6.103], [5.246, 6.572, 5.741], [1.819, 4.564, 6.468], [8.48, 6.877, 16.319], [4.248, 5.209, 7.761], [3.5, 3.038, 16.057], [0.481, 3.716, 10.619], [3.59, 4.322, 15.068], [9.434, 3.29, 10.955], [0.328, 7.123, 9.064], [8.671, 8.04, 15.175], [6.418, 8.758, 11.937], [0.783, 5.153, 11.363], [0.644, 3.569, 8.972], [4.739, 2.2, 7.817], [10.146, 8.079, 6.69], [4.772, 8.794, 7.078], [8.259, 6.471, 12.023], [6.522, 4.073, 8.152], [7.016, 1.912, 6.54], [3.622, 9.763, 9.257], [6.17, 6.789, 8.199], [6.143, 4.73, 14.747], [5.922, 2.996, 7.061], [5.887, 7.631, 6.826], [6.527, 0.866, 10.367], [8.675, 8.676, 7.173], [3.973, 1.596, 15.45], [8.685, 10.321, 7.222], [1.487, 2.724, 11.398], [0.257, 4.085, 6.364], [2.465, 3.141, 6.989], [9.404, 6.016, 13.028], [2.119, 8.528, 7.507], [7.323, 1.287, 8.988], [10.026, 3.853, 7.818], [3.101, 0.407, 6.921], [5.366, 3.873, 5.801], [5.452, 5.918, 11.679], [0.922, 7.451, 7.57], [8.856, 2.204, 12.03], [6.929, 5.595, 12.273], [9.201, 5.213, 8.218], [4.68, 5.277, 14.343], [5.282, 5.262, 10.227], [3.167, 1.871, 7.669], [7.318, 8.254, 6.336], [9.83, 2.326, 22.07], [8.475, 9.33, 23.531], [3.224, 5.826, 23.541], [8.475, 5.825, 23.532], [9.843, 5.825, 22.064], [7.173, 4.073, 23.17], [9.842, 9.327, 22.062], [7.211, 5.857, 19.318], [6.998, 9.101, 19.191], [6.876, 6.946, 16.602], [1.928, 7.575, 23.17], [7.18, 7.576, 23.162], [1.949, 4.799, 17.602], [8.416, 0.59, 21.58], [6.025, 2.328, 23.598], [0.54, 4.345, 16.014], [8.257, 7.554, 19.523], [3.166, 4.068, 21.589], [9.968, 4.356, 18.03], [1.92, 0.578, 23.178], [8.505, 2.915, 13.435], [1.984, 2.323, 19.18], [4.206, 7.659, 17.759], [6.979, 1.93, 15.584], [3.246, 7.309, 19.591], [0.772, 2.326, 23.6], [5.695, 4.074, 21.786], [5.418, 9.284, 18.042], [3.097, 4.043, 19.343], [4.59, 5.826, 22.068], [0.447, 4.073, 21.787], [6.035, 5.831, 23.59], [0.899, 6.776, 16.255], [9.619, 2.199, 19.859], [3.179, 7.578, 21.586], [5.694, 0.58, 21.786], [4.578, 2.327, 22.077], [9.007, 5.437, 15.729], [3.269, 0.818, 19.364], [4.425, 5.681, 19.831], [6.036, 9.324, 23.592], [2.558, 10.433, 17.477], [5.705, 7.578, 21.774], [9.666, 2.862, 15.856], [7.173, 0.579, 23.169], [4.094, 9.293, 19.857], [4.59, 9.328, 22.07], [2.069, 0.61, 15.506], [3.216, 2.329, 23.558], [0.565, 6.113, 18.464], [8.417, 4.067, 21.582], [8.309, 4.153, 19.256], [0.783, 5.83, 23.594], [7.269, 3.953, 17.362], [3.224, 9.329, 23.542], [7.127, 2.38, 19.404], [0.446, 0.58, 21.787], [3.165, 0.59, 21.591], [6.282, 2.193, 17.594], [1.904, 5.695, 19.918], [1.922, 4.073, 23.177], [8.467, 2.328, 23.549], [10.1, 1.08, 12.129], [0.457, 7.577, 21.777], [4.333, 2.438, 20.007], [8.43, 7.578, 21.576], [8.452, 0.602, 19.531], [7.853, 3.783, 15.141], [9.485, 9.377, 19.929], [0.782, 9.323, 23.593], [7.966, 0.722, 17.603], [0.846, 4.682, 14.08], [6.156, 8.087, 14.97], [2.319, 9.109, 14.939], [2.996, 7.761, 13.654], [9.664, 5.949, 19.988], [5.74, 9.679, 16.155], [1.19, 7.178, 13.188], [5.544, 0.602, 14.854], [9.233, 7.244, 17.736], [5.994, 9.415, 13.355], [0.354, 2.736, 18.613], [0.038, 10.293, 15.504], [5.025, 0.712, 18.288], [6.044, 5.658, 17.816], [2.425, 8.277, 16.815], [8.893, 0.927, 15.775], [0.222, 8.23, 14.739]]}, "structure_after_r2SCAN": {"cell_angstrom": [10.5, 10.5, 29.0], "elements": "O Si O O O O Si O O O Si O O O Si O O Si O Si O Si O O O Si O Si Si O Si Si O O O O Si O O O O O Si O O O O O Si Si Si Si O O O O O O O O Si O O Si Si Si O O Si O Si O Hf O O O Hf Hf Hf O O O Hf Hf O O O Hf Hf O O Hf O O O O Hf O O Hf Hf Hf O O O O O O Hf O Hf O O O O O Hf O Hf Hf O Hf O Hf O O O O O O Hf O Hf O O O O O Hf Hf O O O O In O Li O O O Li O O Li O O Li In In In", "tags": "1010111101100101101110101000101111011100001000010010101001000001011011002222222111221221121211111221122211222111212121212121212122112212121112111111111111111111", "positions_angstrom": [[7.921, 8.014, 12.189], [9.276, 6.598, 9.117], [2.357, 0.305, 11.35], [2.996, 5.014, 5.4], [7.462, 1.534, 11.515], [5.384, 7.508, 11.621], [0.606, 5.66, 12.851], [1.744, 1.148, 13.677], [1.563, 6.036, 7.131], [8.72, 6.167, 10.518], [1.281, 1.273, 12.161], [9.256, 2.443, 7.685], [2.486, 1.594, 9.125], [1.759, 7.757, 18.625], [8.118, 1.306, 7.574], [6.574, 9.739, 10.696], [4.497, 5.168, 12.727], [5.619, 5.34, 8.671], [4.911, 1.183, 10.476], [3.377, 0.618, 10.119], [2.007, 2.541, 16.158], [3.418, 9.474, 7.654], [4.599, 6.764, 14.715], [8.483, 7.932, 8.599], [4.502, 3.175, 17.401], [4.455, 5.193, 6.103], [5.246, 6.572, 5.741], [1.819, 4.564, 6.468], [8.651, 6.77, 16.292], [4.248, 5.209, 7.761], [3.633, 2.904, 16.027], [0.5, 3.685, 10.615], [3.684, 4.217, 15.066], [9.453, 3.259, 10.937], [0.328, 7.123, 9.064], [8.843, 7.942, 15.162], [6.46, 8.726, 11.947], [0.825, 5.129, 11.314], [0.644, 3.569, 8.972], [4.739, 2.2, 7.817], [10.146, 8.079, 6.69], [4.772, 8.794, 7.078], [8.323, 6.456, 12.028], [6.522, 4.073, 8.152], [7.016, 1.912, 6.54], [3.622, 9.763, 9.257], [6.17, 6.789, 8.199], [6.238, 4.619, 14.755], [5.922, 2.996, 7.061], [5.887, 7.631, 6.826], [6.538, 0.843, 10.368], [8.675, 8.676, 7.173], [4.1, 1.479, 15.384], [8.685, 10.321, 7.222], [1.492, 2.696, 11.415], [0.257, 4.085, 6.364], [2.465, 3.141, 6.989], [9.501, 6.02, 12.999], [2.119, 8.528, 7.507], [7.323, 1.287, 8.988], [10.026, 3.853, 7.818], [3.101, 0.407, 6.921], [5.366, 3.873, 5.801], [5.515, 5.878, 11.698], [0.922, 7.451, 7.57], [8.884, 2.169, 12.011], [6.996, 5.578, 12.296], [9.201, 5.213, 8.218], [4.781, 5.18, 14.356], [5.322, 5.251, 10.233], [3.167, 1.871, 7.669], [7.318, 8.254, 6.336], [10.013, 2.161, 22.035], [8.658, 9.164, 23.495], [3.408, 5.66, 23.505], [8.658, 5.66, 23.497], [10.026, 5.659, 22.028], [7.357, 3.908, 23.134], [10.026, 9.162, 22.026], [7.401, 5.711, 19.291], [7.191, 8.943, 19.168], [7.05, 6.844, 16.589], [2.111, 7.41, 23.135], [7.363, 7.411, 23.126], [2.119, 4.65, 17.567], [8.6, 0.424, 21.545], [6.208, 2.162, 23.563], [0.695, 4.215, 15.951], [8.45, 7.404, 19.493], [3.35, 3.903, 21.554], [10.135, 4.207, 17.971], [2.104, 0.412, 23.142], [8.541, 2.887, 13.407], [2.168, 2.172, 19.143], [4.406, 7.503, 17.726], [7.115, 1.804, 15.588], [3.428, 7.146, 19.555], [0.956, 2.161, 23.564], [5.879, 3.908, 21.75], [5.608, 9.131, 18.029], [3.276, 3.884, 19.305], [4.774, 5.661, 22.032], [0.63, 3.908, 21.752], [6.218, 5.666, 23.555], [1.077, 6.624, 16.206], [9.832, 2.039, 19.824], [3.362, 7.413, 21.551], [5.878, 0.415, 21.75], [4.762, 2.162, 22.042], [9.141, 5.324, 15.697], [3.444, 0.662, 19.333], [4.61, 5.522, 19.792], [6.219, 9.159, 23.556], [2.735, 10.279, 17.445], [5.889, 7.412, 21.738], [9.797, 2.745, 15.785], [7.357, 0.413, 23.134], [4.282, 9.13, 19.826], [4.773, 9.162, 22.034], [2.214, 0.476, 15.481], [3.4, 2.164, 23.523], [0.756, 5.96, 18.426], [8.601, 3.902, 21.546], [8.498, 4.009, 19.224], [0.967, 5.664, 23.559], [7.413, 3.822, 17.353], [3.407, 9.164, 23.506], [7.332, 2.225, 19.389], [0.63, 0.415, 21.751], [3.349, 0.424, 21.556], [6.445, 2.047, 17.604], [2.084, 5.543, 19.886], [2.105, 3.908, 23.141], [8.65, 2.162, 23.514], [10.121, 1.045, 12.125], [0.64, 7.411, 21.742], [4.52, 2.285, 19.96], [8.613, 7.413, 21.541], [8.671, 0.449, 19.498], [7.952, 3.679, 15.163], [9.687, 9.216, 19.898], [0.966, 9.158, 23.558], [8.129, 0.576, 17.583], [0.92, 4.581, 14.006], [6.304, 7.981, 14.96], [2.489, 8.988, 14.9], [3.144, 7.656, 13.601], [9.852, 5.785, 19.949], [5.904, 9.564, 16.148], [1.331, 7.088, 13.158], [5.696, 0.493, 14.825], [9.424, 7.104, 17.704], [6.06, 9.357, 13.378], [0.542, 2.586, 18.541], [0.207, 10.172, 15.537], [5.198, 0.554, 18.266], [6.229, 5.517, 17.792], [2.638, 8.116, 16.764], [9.047, 0.799, 15.76], [0.392, 8.12, 14.737]]}, "run_times": ["melt and quench of 2 cells with the learned potential PET-MAD, 64 runs (160 atoms): 4,083 to 8,524 s each on 4 vCPUs (AMD EPYC).", "r²SCAN relaxation, 127 runs (160 atoms): 105 to 904 s each on 16 vCPUs (AMD EPYC, Intel Xeon).", "HSE06 single point, 4 runs (160 atoms): 442 to 1,433 s each on 16 vCPUs (AMD EPYC, Intel Xeon)."]}